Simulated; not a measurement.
{"formula": "C5H8N2O4S", "space_group": "P2_1/c", "property": "band gap", "method": {"name": "HSE06, without phonons or spin–orbit coupling, but for the values that name the coupling", "program": "dft", "known_error": "In our tests on crystals of molecules or rare-gas atoms, HSE06's gap was 2 to 4.6 eV narrower than our G₀W₀'s and 3.8 narrower than one measured band gap, though 0.3 above one edge of absorption."}, "notes": ["HSE06's band edges were sought on its k-mesh, at points where the ground state's bands lie at or near their edges, and where its own levels pointed to a narrower gap. So a place that symmetry doesn't fix is usually taken from those bands, and is only rough.", "Coordinates of k are in the reciprocal axes of the conventional cell."], "values": {"band_gap_eV": 4.76, "gap_type": "indirect, but nearly direct", "valence_top_at": "zone-boundary point k = (0.5, 0, 0)", "conduction_bottom_at": "near k = (0.5, 0.2, 0)", "least_direct_gap_eV": 4.77, "least_direct_gap_at": "zone-boundary point k = (0.5, 0, 0)", "band_gap_with_spin_orbit_eV": 4.76}, "structure": {"cell": {"a": 10.932, "b": 6.19, "c": 13.714, "beta": 127.42}, "sites": [["C", "4e", 0.0227, 0.24, 0.2683], ["C", "4e", 0.0415, 0.7454, 0.1675], ["C", "4e", 0.0624, 0.25, 0.4625], ["C", "4e", 0.1787, 0.2397, 0.3325], ["C", "4e", 0.2171, 0.2505, 0.5207], ["H", "4e", 0.0183, 0.2459, 0.015], ["H", "4e", 0.0526, 0.7363, 0.3312], ["H", "4e", 0.2351, 0.2346, 0.2895], ["H", "4e", 0.2349, 0.748, 0.6778], ["H", "4e", 0.2688, 0.7463, 0.3197], ["H", "4e", 0.3009, 0.244, 0.1195], ["H", "4e", 0.3899, 0.2454, 0.5002], ["H", "4e", 0.4941, 0.0084, 0.7711], ["O", "4e", 0.2769, 0.7441, 0.5624], ["O", "4e", 0.4304, 0.7396, 0.988], ["O", "4e", 0.4795, 0.0603, 0.3221], ["O", "4e", 0.4792, 0.047, 0.8354], ["N", "4e", 0.1927, 0.7469, 0.2265], ["N", "4e", 0.2736, 0.2454, 0.4565], ["S", "4e", 0.4298, 0.7411, 0.0935]], "relaxed_in": "r²SCAN+rVV10", "starting_structure": "a measured one from the Crystallography Open Database"}, "ground_state": {"method": "r²SCAN+rVV10", "program": "dft", "energy_above_hull_meV_per_atom": 152, "band_gap_eV": 3.94, "magnetic_order": "none"}, "notes_on_the_results": {"notes": ["At their nearest, the two edges' k-points lie 0.20 Å⁻¹ apart.", "Spin–orbit coupling doesn't change the gap in r²SCAN on this structure, and so is taken not to change HSE06's.", "The remaining notes are on the crystal's structure and ground state.", "Its volume ends 5% smaller than in the measured structure from which it began. The calculation leaves out thermal and zero-point expansion."]}, "run_times": {"this_property": ["HSE06 single point with band energies (80 atoms, 12 k-points, bands at 7 k-points): 40 s on 32 vCPUs (Intel Xeon).", "r²SCAN single point, 2 runs (80 atoms): 17 s (16 k-points) and 25 s (54 k-points) on 16 vCPUs (Intel Xeon).", "r²SCAN single point with band energies, 2 runs (80 atoms, 16 k-points): 36 s (bands at 26 k-points) and 47 s (bands at 63 k-points) on 16 vCPUs (Intel Xeon).", "r²SCAN+SOC single point with band energies (80 atoms, 16 k-points, with a search for the band edges over many further k-points): 37 s on 16 vCPUs (Intel Xeon).", "Together these used 65 vCPU-minutes.", "Of these, the runs added for a study of the band edges with spin–orbit coupling (methods run: r²SCAN, r²SCAN+SOC) used 43 vCPU-minutes.", "A calculation may also rest on runs that weren't added for it."]}}